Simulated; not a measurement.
{"formula": "SrTiAsF", "space_group": "P4/nmm", "property": "magnetic ground state among collinear orders", "method": {"name": "r²SCAN", "program": "dft", "known_error": "On metals with no moment on V to Ni or in an f shell in our tests, it told rightly whether a magnet has a net moment or is an antiferromagnet in 4 of 7, gave moments to 7 of 18 that have no magnetic order, and made weak magnets' moments several times too large. Its competing phases and elements may have used any of our builds. Put on one zero, their energies agreed within 0.13 meV per atom in nine of ten, but about one magnetic run in fifty ended in another state."}, "notes": ["The moments are spins alone, and a site's is that within a sphere whose radius is about 0.4 of its atom's shortest bond.", "r²SCAN can give a metal moments that are too large, or that the real one lacks, and can choose the wrong order."], "caution": "Some of these results are doubtful; see the notes after them.", "structure": {"origin_choice": 2, "cell": {"a": 4.096, "c": 9.456}, "sites": [["Sr", "2c", 0.25, 0.25, 0.3527], ["Ti", "2a", 0.75, 0.25, 0], ["As", "2c", 0.25, 0.25, 0.8242], ["F", "2b", 0.75, 0.25, 0.5]], "relaxed_in": "r²SCAN", "starting_structure": "a calculated one from the Open Quantum Materials Database"}, "values": {"magnetic_order": "ferromagnetic", "kind_of_order_is_decided_in_this_method": false, "net_moment_μB_per_formula_unit": 1.61, "magnetisation_T": 0.24, "site_moments_μB": {"Ti": 1.11}, "spin_polarisation_at_fermi_level_percent": -45, "list_of_orders": [{"order": "parallel spins", "energy_meV_per_magnetic_atom": 0}, {"order": "spins opposed in none of the Ti–Ti pairs at 2.90 Å, none at 4.10 Å and all at 9.46 Å", "energy_meV_per_magnetic_atom": 0.1}, {"order": "spins opposed in 1/4 of the Ti–Ti pairs at 2.90 Å, half at 4.10 Å and none at 9.46 Å", "energy_meV_per_magnetic_atom": 29}, {"order": "spins opposed in half of the Ti–Ti pairs at 2.90 Å, half at 4.10 Å and all at 9.46 Å (0.7 μB on Ti)", "energy_meV_per_magnetic_atom": 41}]}, "ground_state": {"method": "r²SCAN", "program": "dft", "energy_above_hull_meV_per_atom": 42}, "notes_on_the_results": {"notes": ["By their coarse meshes of k-points, the list's energies can be several meV off.", "The polarisation is averaged over about 0.1 eV, and is negative since it favours the minority spin.", "The magnetic order is undecided, since the lowest states are too close to rank with confidence. The values are for one of them.", "This is the lowest state found from ten collinear starts. The list's distances and energies, per Ti, are from rougher runs with fewer k-points, on the structure relaxed from parallel spins. The list leaves out further states, from +41 up."]}}